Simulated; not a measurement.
{"formula": "Mn5SiB2", "space_group": "I4/mcm", "property": "dilute substitutional solute", "of": {"solute": "Au"}, "method": {"name": "r²SCAN supercell, relaxed in a fixed cell and corrected for its strain", "program": "dft", "known_error": "In pure non-magnetic metals, plain r²SCAN missed 22 measured heats of solution by 0.13 eV on average and up to 0.5, 32 changes of volume by 0.6 Å³ and up to 3.8, with transition metals' the worst, and 18 bindings with a vacancy by 0.07 eV and up to 0.2, and all three heats at saturation were 0.3 to 0.7 eV too high; no compound was checked; no magnet was checked in this functional."}, "notes": ["One atom of Au took the place of one of Si or Mn or B in a ferromagnetic supercell of 80 atoms that repeats every 10.2 Å, and the atoms were relaxed in the fixed cell. Each of four unlike sites was calculated.", "An element's sites are numbered in the order in which the structure lists them.", "The remaining notes are on the crystal's structure and ground state.", "r²SCAN can give a metal moments that are too large, or that the real one lacks, and can choose the wrong order."], "values": {"replaces": "Si", "heat_of_solution_from_its_element_eV": 1.84, "chemical_potential_of_the_replaced_atom_for_that_heat_from_its_element_eV": -1.13, "heat_of_solution_at_saturation_eV": 2.88, "change_of_volume_Å3_per_solute_atom": 16.0, "solute_moment_μB": 0.2}, "structure": {"cell": {"a": 5.585, "c": 10.398}, "sites": [["Mn", "4c", 0, 0, 0], ["Mn", "16l", 0.1698, 0.6698, 0.1363], ["Si", "4a", 0, 0, 0.25], ["B", "8h", 0.3816, 0.8816, 0]], "relaxed_in": "r²SCAN", "starting_structure": "a calculated one from the Materials Project"}, "ground_state": {"method": "r²SCAN", "program": "dft", "energy_above_hull_meV_per_atom": 28, "magnetic_order": "ferromagnetic"}, "notes_on_the_results": {"notes": ["Its heat of solution on Si is 1.84 eV, counted from fcc Au (space group Fm-3m). By these energies the host lies above a mixture of other phases, and so can't grow in equilibrium. The conditions that those would set stand in for its growth, and of them the one that favours the solute most is taken, with a chemical potential, counted from the element at 0 K, of −1.13 eV for Si, in equilibrium with elemental Mn and solid Mn₃Si from our own calculations. The heat would be 2.11 eV on Mn2, 2.23 eV on Mn1 and 4.27 eV on B, in the growth that favours each. So those differences needn't be site preferences. The Au prefers the site of Si to that of Mn2 by 0.36 eV where the host is grown poorest in Si or B, and the site of Mn2 to that of Si by 0.01 eV where it is poorest in Mn. At saturation the heat on Si is 2.88 eV, with chemical potentials, counted from the elements at 0 K, of −1.03 eV for Au and −1.13 eV for Si, in equilibrium with elemental Mn, solid Mn₃Si from our own calculations and solid Mn₂Au from the Materials Project. That heat depends on how stable solid Mn₃Si really is, for which only a predicted structure was used. The higher the heat at saturation, the less dissolves. The host lies 28 meV per atom above its competing phases of other formulas, and is taken as level with them for the chemical potentials, which is a convention: setting them by the host and some of those phases could move a heat by many times that much.", "With the Au on Si, relaxing moves the nearest atoms: 10 Mn by 0.09 Å outwards on average. The Au stays on the site, and as nearest neighbours has 10 Mn at 2.49 to 2.64 Å. By the cell's stress and the host's bulk modulus, each atom of Au would swell the crystal by 16.0 Å³, or 158% of a mean atom's volume. For the fixed cell's strain, 0.11 eV has been taken off its energy there. For a large misfit, larger cells changed the heats by up to 0.2 eV in our three tests, and may change them by more. The Au has a moment of 0.19 μB, along the host's. It changes the crystal's net moment by +0.10 μB.", "On Mn2 the Au would change the volume by +9.2 Å³, has a moment of 0.11 μB along the host's, and has 3 B at 2.35 to 2.49 Å, 2 Si at 2.44 Å and 4 Mn at 2.63 to 2.67 Å. On Mn1 it would change the volume by +11.9 Å³, has a moment of 0.13 μB along the host's, and has 4 B at 2.31 Å, 8 Mn at 2.61 Å and 2 Si at 2.69 Å. On B it would change the volume by +27.4 Å³, has next to no moment, and has 1 B at 2.19 Å and 8 Mn at 2.37 to 2.48 Å.", "No site between the atoms was calculated. Each cell was relaxed again after the Au had been pushed 0.3 Å off its place, so that no symmetry could hold it. That gained no more than 0.02 eV. A lower form may still have been missed. Zero-point motion and the entropy of vibrations are left out."]}, "run_times": {"this_property": ["Choice of a supercell: 2 s on 16 vCPUs (AMD EPYC).", "r²SCAN single point (16 atoms, 960 k-points, spin-polarised): 2.5 min on 16 vCPUs (AMD EPYC).", "r²SCAN single point, 6 runs (spin-polarised): from 2.1 min (16 atoms, 960 k-points) to 19 min (80 atoms, 192 k-points) on 16 vCPUs (AMD EPYC), summing to 42 min.", "r²SCAN relaxation in a fixed cell, 12 runs (80 atoms, 3×3×3 k-mesh, spin-polarised): from 58 s (4 steps) to 6.9 min (6 steps) on 16 vCPUs (AMD EPYC), summing to 47 min.", "Together these used 24 vCPU-hours.", "Its runs, timed or not, include those on the perfect crystal, but not any shared ones behind its elements' energies and its competing phases."]}}